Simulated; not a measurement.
{"formula": "Ca(VO)2(PO4)2", "space_group": "Fdd2", "property": "magnetic ground state among collinear orders", "method": {"name": "r²SCAN+U (U = 1 eV on V)", "program": "dft", "known_error": "On oxides and halides with a U in our tests, it told rightly whether a magnet has a net moment or is an antiferromagnet in 158 of 184, missed measured ordered moments by 0.3 μB on average, and gave an order to 10 of 11 that really have none."}, "notes": ["The moments are spins alone, and a site's is that within a sphere whose radius is about 0.4 of its atom's shortest bond.", "A label such as O1 counts that element's sites, in the structure's order.", "A U can give moments to a compound with one d electron that really has none, as it does the metal SrVO₃, and VO₂, whose ions really pair."], "caution": "Some of these results are doubtful; see the notes after them.", "values": {"magnetic_order": "ferromagnetic", "kind_of_order_is_decided_in_this_method": false, "net_moment_μB_per_formula_unit": 2.0, "magnetisation_T": 0.14, "site_moments_μB": {"V": 0.75, "O1": -0.13}, "list_of_orders": [{"order": "parallel spins", "energy_meV_per_magnetic_atom": 0}, {"order": "spins opposed in none of the V–V pairs at 3.43 Å, all at 4.36 Å and all at 5.27 Å", "energy_meV_per_magnetic_atom": 0.2}, {"order": "spins opposed in half of the V–V pairs at 3.43 Å, half at 4.36 Å and all at 5.27 Å", "energy_meV_per_magnetic_atom": 0.8}, {"order": "spins opposed in half of the V–V pairs at 3.43 Å, half at 4.36 Å and none at 5.27 Å", "energy_meV_per_magnetic_atom": 0.9}, {"order": "spins opposed in all of the V–V pairs at 3.43 Å, all at 4.36 Å and none at 5.27 Å", "energy_meV_per_magnetic_atom": 1.7}]}, "measured": ["The measured magnetic order is antiferromagnetic, down to 0.4 K, from specific heat in varied fields, on a polycrystal (Nath et al., arXiv:0804.4667, 2008).", "A real order can be non-collinear, or repeat over a longer distance than any of the few arrangements that are calculated.", "Measured: ordered moment 0.9 μB (powder, for V, 1.8 K, saturation magnetization per V)."], "structure": {"cell": {"a": 11.669, "b": 15.823, "c": 7.208}, "sites": [["Ca", "8a", 0, 0, 0], ["V", "16b", 0.1112, 0.1186, 0.6063], ["P", "16b", 0.0004, 0.2077, 0.995], ["O", "16b", 0.0007, 0.0831, 0.4929], ["O", "16b", 0.0115, 0.1481, 0.8285], ["O", "16b", 0.0136, 0.3493, 0.6661], ["O", "16b", 0.1049, 0.2338, 0.4774], ["O", "16b", 0.108, 0.264, 0.012]], "relaxed_in": "r²SCAN+U (U = 1 eV on V)", "starting_structure": "a measured one from the Crystallography Open Database"}, "ground_state": {"method": "r²SCAN+U", "program": "dft", "energy_above_hull_meV_per_atom": 0}, "notes_on_the_results": {"notes": ["By their coarse meshes of k-points, the list's energies can be several meV off.", "The magnetic order is undecided, since the lowest states are too close to rank with confidence. One of them has opposed spins and no net moment, and the values are for another.", "This is the lowest state found from 12 collinear starts. The list's distances and energies, per V, are from rougher runs with fewer k-points, on the structure relaxed from parallel spins. With the full k-points, and relaxed only where that promised a gain, the best other state lies 0.2 meV per V higher. The gap depends on the order: in r²SCAN+U and on the same k-points, another state, with opposed spins and no net moment, has a gap that is 0.09 eV wider. In the rougher runs, an opposed order at +1.7 meV per V has a gap in r²SCAN+U that is 0.43 eV wider than parallel spins'. The list leaves out further states, from +1.0 up.", "The electrons with a U may settle in several states, and this is the lowest that a search found in this cell."]}}